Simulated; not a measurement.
{"series": "Cd through sheets with no defect", "what_changes": "the sheet", "about": "These values are gathered from the members' own records, and the series may have further members that aren't given here. A pair of members is compared in the methods that have both. The methods disagree on it if two put it in opposite orders, each by more than any stated margin, and it's otherwise too close to tell if one is within that margin. Signs are counted likewise. A percentage is null where the mean size is within the margin. Agreement between methods doesn't show that they're right.", "quantities": [{"quantity": "the barrier for one neutral atom to pass through, from where it lands on the upper face (0 where it falls into the opening; a low one can hide a deep trap, as it leaves out the energy to get away), in eV", "methods_and_checks": ["Plane-wave PAW DFT in our DFT code, on a neutral, free-standing sheet. r²SCAN+rVV10 (in TaS₂ and NbS₂, rev-vdW-DF2) relaxed the minima and paths, which the learned potential PET-MAD-S 1.6 proposed, and the other functionals are single points at its structures. The barriers are unchecked, as we found no measured one for a metal's passage through a known opening. Against related measurements, mostly on supported sheets or bulk crystals, r²SCAN+rVV10 missed two of our marks. Taking a top under the free atom's energy plus 0.3 eV as passable, it gave 4 of 5 reported outcomes (3 of them inferred with DFT's help), but not the only one that was blocked, Au at bilayer silica. For K on graphene it gave a binding 46% (0.46 eV) stronger, and a height just over 7% lower, than those on graphite, against marks of 25% and 7%. It met our marks on 6 bond lengths in graphene's holes (1.2% off on average; 4 are EXAFS fits of N-doped carbon powders) and on adatoms' sites and magnetism (5 of 6 right, but not Co's site). The search can miss a lower path or minimum. A second one, with other random starts and twice the effort, moved 5 of 58 random cases' barriers by over 0.1 eV: one down by 0.4 eV (53%), and four up by 8 to 14%. Another learned potential led DFT to a barrier over 0.1 eV lower in 2 of 27 (by 4 to 5%), and to such a deeper minimum in 1 of 28 (by 7% of its binding). Cells about twice as large moved 10 barriers by 0.05 eV on average (1.5% of their mean, but 45% of the smallest), and their binding energies by up to 7%, though the cases that depend most on the k-mesh weren't among them. In 4 cases VASP, on the same structures, differed by up to 0.02 eV in the barrier (at most 8%) and up to 0.13 eV in the binding energy (29% of that one)."], "members": [{"member": "graphene", "r²SCAN+rVV10": 12.85, "HSE06+rVV10": 13.5, "rev-vdW-DF2": 12.65, "RPBE": 12.71}, {"member": "hexagonal bilayer SiO₂", "r²SCAN+rVV10": 1.45, "HSE06+rVV10": 1.61, "rev-vdW-DF2": 1.68, "RPBE": 2.34}, {"member": "monolayer 1H-MoSe₂", "r²SCAN+rVV10": 5.13, "HSE06+rVV10": 4.71, "rev-vdW-DF2": 5.49, "RPBE": 6.04}, {"member": "monolayer 1H-MoTe₂", "note": "In r²SCAN+rVV10 the cell's moment is 0 μB at the upper landing and 2 at the top, so the barrier assumes that the spin changes freely on the way.", "r²SCAN+rVV10": 3.1, "HSE06+rVV10": 3.06, "rev-vdW-DF2": 3.06, "RPBE": 3.01}, {"member": "monolayer 1H-TaS₂", "rev-vdW-DF2": 4.31, "r²SCAN+rVV10": 4.41, "RPBE": 4.45}, {"member": "monolayer 1H-WSe₂", "r²SCAN+rVV10": 5.91, "HSE06+rVV10": 5.74, "rev-vdW-DF2": 6.33, "RPBE": 6.97}, {"member": "monolayer 1H-WS₂", "r²SCAN+rVV10": 8.61, "HSE06+rVV10": 8.41, "rev-vdW-DF2": 8.95, "RPBE": 9.7}, {"member": "monolayer 1T-HfSe₂", "note": "The finer k-mesh moved r²SCAN+rVV10's barrier from 3.15 to 3.87 eV, so it probably depends on the cell's size too.", "r²SCAN+rVV10": 3.87, "HSE06+rVV10": 3.92, "rev-vdW-DF2": 3.58, "RPBE": 3.86}, {"member": "monolayer 1T-HfS₂", "note": "The finer k-mesh moved r²SCAN+rVV10's barrier from 4.37 to 4.90 eV, so it probably depends on the cell's size too.", "r²SCAN+rVV10": 4.9, "HSE06+rVV10": 5.03, "rev-vdW-DF2": 4.71, "RPBE": 5.01}, {"member": "monolayer 1T-PtSe₂", "note": "The finer k-mesh moved r²SCAN+rVV10's binding energy from 0.58 to 0.29 eV, so it probably depends on the cell's size too.", "r²SCAN+rVV10": 2.11, "HSE06+rVV10": 2.39, "rev-vdW-DF2": 2.1, "RPBE": 1.9}, {"member": "monolayer 1T-PtS₂", "note": "The highest hop stays outside the sheet, on one face, so the crossing itself is easier than the barrier. The finer k-mesh moved r²SCAN+rVV10's binding energy from 0.55 to 0.31 eV, so it probably depends on the cell's size too.", "r²SCAN+rVV10": 2.95, "HSE06+rVV10": 3.32, "rev-vdW-DF2": 2.93, "RPBE": 2.84}, {"member": "monolayer 1T-SnS₂", "note": "The finer k-mesh moved r²SCAN+rVV10's binding energy from 0.47 to 0.27 eV, so it probably depends on the cell's size too.", "r²SCAN+rVV10": 2.26, "HSE06+rVV10": 2.14, "rev-vdW-DF2": 2.02, "RPBE": 2.06}, {"member": "monolayer 1T-TiS₂", "r²SCAN+rVV10": 3.13, "HSE06+rVV10": 2.82, "rev-vdW-DF2": 3.13, "RPBE": 3.13}, {"member": "monolayer 1T-ZrS₂", "note": "In r²SCAN+rVV10 the cell's moment is 0 μB at the upper landing and 2 at the top, so the barrier assumes that the spin changes freely on the way. The finer k-mesh moved r²SCAN+rVV10's binding energy from 0.35 to 0.30 eV, so it probably depends on the cell's size too. The finer k-mesh moved r²SCAN+rVV10's barrier from 3.56 to 4.01 eV, so it probably depends on the cell's size too.", "r²SCAN+rVV10": 4.01, "HSE06+rVV10": 4.04, "rev-vdW-DF2": 3.9, "RPBE": 3.98}, {"member": "monolayer GaS", "r²SCAN+rVV10": 2.71, "HSE06+rVV10": 2.7, "rev-vdW-DF2": 3.16, "RPBE": 3.66}, {"member": "monolayer GaSe", "r²SCAN+rVV10": 2.22, "HSE06+rVV10": 2.22, "rev-vdW-DF2": 2.3, "RPBE": 2.48}, {"member": "monolayer InSe", "r²SCAN+rVV10": 1.63, "HSE06+rVV10": 1.66, "rev-vdW-DF2": 1.7, "RPBE": 1.82}, {"member": "monolayer h-BN", "r²SCAN+rVV10": 10.56, "HSE06+rVV10": 10.9, "rev-vdW-DF2": 10.48, "RPBE": 10.36}], "agreement": {"margin": 0.1, "all methods": {"on_each_member's_sign": {"agree": 18, "disagree": 0}, "on_each_pair's_order": {"agree": 139, "disagree": 12}}, "rev-vdW-DF2 against r²SCAN+rVV10": {"on_each_member's_sign": {"agree": 18, "disagree": 0}, "on_each_pair's_order": {"agree": 146, "disagree": 1, "too_close_to_tell": 6}, "mean_difference": 0.0372, "mean_absolute_difference_as_percent_of_the_mean_size": 3.9, "mean_absolute_difference_in_changes_between_members_as_percent_of_their_mean_size": 8.1}, "RPBE against r²SCAN+rVV10": {"on_each_member's_sign": {"agree": 18, "disagree": 0}, "on_each_pair's_order": {"agree": 144, "disagree": 6, "too_close_to_tell": 3}, "mean_difference": 0.251, "mean_absolute_difference_as_percent_of_the_mean_size": 7.9, "mean_absolute_difference_in_changes_between_members_as_percent_of_their_mean_size": 15.9}, "HSE06+rVV10 against r²SCAN+rVV10": {"on_each_member's_sign": {"agree": 17, "disagree": 0}, "on_each_pair's_order": {"agree": 128, "disagree": 5, "too_close_to_tell": 3}, "mean_difference": 0.0453, "mean_absolute_difference_as_percent_of_the_mean_size": 4.3, "mean_absolute_difference_in_changes_between_members_as_percent_of_their_mean_size": 8.9}}}, {"quantity": "the atom's binding energy in the deepest minimum that was found at the opening with the sheet's atoms in their places, from the free atom (positive where it binds), in eV", "methods_and_checks": ["Plane-wave PAW DFT in our DFT code, on a neutral, free-standing sheet. r²SCAN+rVV10 (in TaS₂ and NbS₂, rev-vdW-DF2) relaxed the minima and paths, which the learned potential PET-MAD-S 1.6 proposed, and the other functionals are single points at its structures. The barriers are unchecked, as we found no measured one for a metal's passage through a known opening. Against related measurements, mostly on supported sheets or bulk crystals, r²SCAN+rVV10 missed two of our marks. Taking a top under the free atom's energy plus 0.3 eV as passable, it gave 4 of 5 reported outcomes (3 of them inferred with DFT's help), but not the only one that was blocked, Au at bilayer silica. For K on graphene it gave a binding 46% (0.46 eV) stronger, and a height just over 7% lower, than those on graphite, against marks of 25% and 7%. It met our marks on 6 bond lengths in graphene's holes (1.2% off on average; 4 are EXAFS fits of N-doped carbon powders) and on adatoms' sites and magnetism (5 of 6 right, but not Co's site). The search can miss a lower path or minimum. A second one, with other random starts and twice the effort, moved 5 of 58 random cases' barriers by over 0.1 eV: one down by 0.4 eV (53%), and four up by 8 to 14%. Another learned potential led DFT to a barrier over 0.1 eV lower in 2 of 27 (by 4 to 5%), and to such a deeper minimum in 1 of 28 (by 7% of its binding). Cells about twice as large moved 10 barriers by 0.05 eV on average (1.5% of their mean, but 45% of the smallest), and their binding energies by up to 7%, though the cases that depend most on the k-mesh weren't among them. In 4 cases VASP, on the same structures, differed by up to 0.02 eV in the barrier (at most 8%) and up to 0.13 eV in the binding energy (29% of that one)."], "members": [{"member": "graphene", "r²SCAN+rVV10": 0.18, "HSE06+rVV10": 0.18, "rev-vdW-DF2": 0.14, "RPBE": -0.12}, {"member": "hexagonal bilayer SiO₂", "r²SCAN+rVV10": 0.15, "HSE06+rVV10": 0.14, "rev-vdW-DF2": 0.1, "RPBE": -0.15}, {"member": "monolayer 1H-MoSe₂", "r²SCAN+rVV10": 0.25, "HSE06+rVV10": 0.26, "rev-vdW-DF2": 0.17, "RPBE": -0.16}, {"member": "monolayer 1H-MoTe₂", "r²SCAN+rVV10": 0.25, "HSE06+rVV10": 0.28, "rev-vdW-DF2": 0.17, "RPBE": -0.14}, {"member": "monolayer 1H-TaS₂", "rev-vdW-DF2": 0.51, "r²SCAN+rVV10": 0.62, "RPBE": 0.01}, {"member": "monolayer 1H-WSe₂", "r²SCAN+rVV10": 0.22, "HSE06+rVV10": 0.24, "rev-vdW-DF2": 0.16, "RPBE": -0.15}, {"member": "monolayer 1H-WS₂", "r²SCAN+rVV10": 0.21, "HSE06+rVV10": 0.22, "rev-vdW-DF2": 0.16, "RPBE": -0.15}, {"member": "monolayer 1T-HfSe₂", "note": "The finer k-mesh moved r²SCAN+rVV10's barrier from 3.15 to 3.87 eV, so it probably depends on the cell's size too.", "r²SCAN+rVV10": 0.25, "HSE06+rVV10": 0.26, "rev-vdW-DF2": 0.18, "RPBE": -0.16}, {"member": "monolayer 1T-HfS₂", "note": "The finer k-mesh moved r²SCAN+rVV10's barrier from 4.37 to 4.90 eV, so it probably depends on the cell's size too.", "r²SCAN+rVV10": 0.24, "HSE06+rVV10": 0.22, "rev-vdW-DF2": 0.17, "RPBE": -0.18}, {"member": "monolayer 1T-PtSe₂", "note": "The finer k-mesh moved r²SCAN+rVV10's binding energy from 0.58 to 0.29 eV, so it probably depends on the cell's size too.", "r²SCAN+rVV10": 0.29, "HSE06+rVV10": 0.26, "rev-vdW-DF2": 0.08, "RPBE": -0.4}, {"member": "monolayer 1T-PtS₂", "note": "The finer k-mesh moved r²SCAN+rVV10's binding energy from 0.55 to 0.31 eV, so it probably depends on the cell's size too.", "r²SCAN+rVV10": 0.31, "HSE06+rVV10": 0.22, "rev-vdW-DF2": 0.11, "RPBE": -0.38}, {"member": "monolayer 1T-SnS₂", "note": "In r²SCAN+rVV10 a minimum with an atom of the sheet out of its place lies 0.91 eV deeper. The finer k-mesh moved r²SCAN+rVV10's binding energy from 0.47 to 0.27 eV, so it probably depends on the cell's size too.", "r²SCAN+rVV10": 0.27, "HSE06+rVV10": 0.25, "rev-vdW-DF2": 0.05, "RPBE": -0.62}, {"member": "monolayer 1T-TiS₂", "r²SCAN+rVV10": 0.66, "HSE06+rVV10": 0.37, "rev-vdW-DF2": 0.31, "RPBE": -0.13}, {"member": "monolayer 1T-ZrS₂", "note": "The finer k-mesh moved r²SCAN+rVV10's binding energy from 0.35 to 0.30 eV, so it probably depends on the cell's size too. The finer k-mesh moved r²SCAN+rVV10's barrier from 3.56 to 4.01 eV, so it probably depends on the cell's size too.", "r²SCAN+rVV10": 0.3, "HSE06+rVV10": 0.22, "rev-vdW-DF2": 0.18, "RPBE": -0.22}, {"member": "monolayer GaS", "r²SCAN+rVV10": 0.15, "HSE06+rVV10": 0.16, "rev-vdW-DF2": 0.12, "RPBE": -0.14}, {"member": "monolayer GaSe", "r²SCAN+rVV10": 0.16, "HSE06+rVV10": 0.18, "rev-vdW-DF2": 0.12, "RPBE": -0.16}, {"member": "monolayer InSe", "r²SCAN+rVV10": 0.19, "HSE06+rVV10": 0.21, "rev-vdW-DF2": 0.14, "RPBE": -0.18}, {"member": "monolayer h-BN", "r²SCAN+rVV10": 0.17, "HSE06+rVV10": 0.16, "rev-vdW-DF2": 0.13, "RPBE": -0.12}], "agreement": {"margin": 0.1, "all methods": {"on_each_member's_sign": {"agree": 0, "disagree": 17, "too_close_to_tell": 1}, "on_each_pair's_order": {"agree": 19, "disagree": 14, "too_close_to_tell": 120}}, "rev-vdW-DF2 against r²SCAN+rVV10": {"on_each_member's_sign": {"agree": 15, "disagree": 0, "too_close_to_tell": 3}, "on_each_pair's_order": {"agree": 32, "disagree": 0, "too_close_to_tell": 121}, "mean_difference": -0.104, "mean_absolute_difference_as_percent_of_the_mean_size": 38.4, "mean_absolute_difference_in_changes_between_members_as_percent_of_their_mean_size": 63.8}, "RPBE against r²SCAN+rVV10": {"on_each_member's_sign": {"agree": 0, "disagree": 17, "too_close_to_tell": 1}, "on_each_pair's_order": {"agree": 19, "disagree": 14, "too_close_to_tell": 120}, "mean_difference": -0.468, "mean_absolute_difference_as_percent_of_the_mean_size": 172.9, "mean_absolute_difference_in_changes_between_members_as_percent_of_their_mean_size": 148.8}, "HSE06+rVV10 against r²SCAN+rVV10": {"on_each_member's_sign": {"agree": 17, "disagree": 0}, "on_each_pair's_order": {"agree": 17, "disagree": 0, "too_close_to_tell": 119}, "mean_difference": -0.0247, "mean_absolute_difference_as_percent_of_the_mean_size": 16.0, "mean_absolute_difference_in_changes_between_members_as_percent_of_their_mean_size": 61.0}}}]}